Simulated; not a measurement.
{"formula": "KNa3H4", "space_group": "I4/mmm", "property": "orbital make-up of the electronic states", "method": {"name": "r²SCAN, with Löwdin's projections of the states", "program": "our DFT code", "known_error": "In our tests on 61 crystals, our DFT code and VASP agreed within 0.05 eV on a centre and 1 point on a share nine times in ten, but another choice of orbitals often changes a share by 10 to 60% of itself, and typically moves a centre by 0.1 eV, or by 0.3 for an early metal's d and 0.7 for a metal's p."}, "notes": ["Our DFT code projects the states on free atoms' orbitals, made orthogonal by Löwdin's method, and our own script averages over energy, so counts and shares are approximate.", "A shell's centre is the mean energy of the middle 80% of its filled states, over all its element's atoms, and its marks are the means around their 10% and 90% points. Its count includes its share of the bonds, so a formally empty shell has one too.", "Energies are from the valence-band top, and states are counted down to −12 eV, or −17 for K 3p. A shell may have gaps between its marks, so its centre is a mean and needn't be a level. Weight in a distant band can pull a mark far out, and the centre too.", "The shares of the highest filled and the lowest empty state are means over any states that are degenerate with them. Those within 0.3 eV can differ, since a flatter band nearby can outweigh that state.", "The remaining notes are on the crystal's structure and ground state.", "The gap in r²SCAN is typically 20 to 30% too narrow, by our tests."], "caution": "Some of these results are doubtful; see the notes after them.", "values": {"filled_shells": {"K 3p": {"electrons_per_atom": 6.0, "centre_eV": -12.44, "lower_mark_eV": -12.5, "upper_mark_eV": -12.4}, "H 1s": {"electrons_per_atom": 1.6, "centre_eV": -0.74, "lower_mark_eV": -1.8, "upper_mark_eV": -0.1}}, "shares_within_0.3_eV_of_the_valence_band_top_percent": {"H 1s": 94, "the rest": 6}, "shares_within_0.3_eV_of_the_conduction_band_bottom_percent": {"H 1s": 3, "the rest": 97}, "shares_of_the_highest_filled_state_percent": {"H 1s": 94, "the rest": 6}, "shares_of_the_lowest_empty_state_percent": {"the rest": 100}}, "structure": {"cell": {"a": 5.105, "c": 9.947}, "sites": [["K", "2a", 0, 0, 0], ["Na", "2b", 0, 0, 0.5], ["Na", "4d", 0, 0.5, 0.25], ["H", "4c", 0, 0.5, 0], ["H", "4e", 0, 0, 0.2687]], "relaxed_in": "r²SCAN", "starting_structure": "a calculated one from the Alexandria database"}, "ground_state": {"method": "r²SCAN", "program": "our DFT code", "energy_above_hull_meV_per_atom": 42, "magnetic_order": "none"}, "notes_on_the_results": {"notes": ["The highest energy at which K 3p holds most of the states is −12.36 eV, and the next band begins 9.20 eV above that.", "The rest of the states lies in shells that aren't named, such as most elements' outer s, or in no orbital, as between the atoms. At the conduction-band bottom it is so large that the named shells are a poor description. Most metals' empty p shells aren't projected on, so their neighbours' counts and shares take in part of that weight."]}, "run_times": {"this_property": ["Our DFT code, r²SCAN single point with density of states (8 atoms, 6×6×6 k-mesh, 12×12×12 k-mesh for the density of states): 6 s on 16 vCPUs (Intel Xeon)."]}}